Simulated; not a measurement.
{"formula": "Cs3CdMn2Cl9", "space_group": "P-3m1", "property": "relaxed structure and formation energy", "method": {"name": "r²SCAN+U+rVV10 (U = 1.7 eV on Mn)", "program": "dft", "known_error": "On oxides and halides with a U in our tests, it missed measured formation enthalpies by 0.03 eV per atom and volumes by 2% on average. Its competing phases and elements may have used any of our builds. Put on one zero, their energies agreed within 0.13 meV per atom in nine of ten, but about one magnetic run in fifty ended in another state."}, "notes": ["A learned potential took the relaxation's first steps, and DFT finished it. No distortion of lower symmetry was looked for, except any that an order of spins or orbitals brings, so the crystal may be unstable against one.", "The hull is built from a list of measured and predicted phases of these elements, in the same method. Most of those were relaxed by a learned potential and then loosely by DFT, which in a few left the potential's cell as it was.", "The energies of the metals with a U, and of O₂, F₂ and Cl₂, each have a shift that is fitted to measured formation enthalpies.", "A label such as Cs1 counts that element's sites, in the structure's order.", "The formation energy is relative to bcc Cs, hcp Cd, Mn's fitted energy and Cl₂'s fitted energy.", "Our list of phases has no other structure of this formula, so none was compared.", "In our tests on five chlorides and bromides, the gap in r²SCAN with a U was up to 1.5 eV too narrow.", "r²SCAN+U+rVV10 can choose the wrong magnetic order, or give one to a crystal that really has none."], "structure": {"cell": {"a": 7.257, "c": 8.889}, "sites": [["Cs", "1a", 0, 0, 0], ["Cs", "2d", "1/3", "2/3", 0.3342], ["Cd", "1b", 0, 0, 0.5], ["Mn", "2d", "1/3", "2/3", 0.8372], ["Cl", "3e", 0.5, 0, 0], ["Cl", "6i", 0.1697, 0.8303, 0.6706]], "relaxed_in": "r²SCAN+U+rVV10 (U = 1.7 eV on Mn)", "before_relaxation": {"source": "a calculated one from the Alexandria database", "space_group": "P-3m1", "cell": {"a": 7.362, "c": 9.021}, "sites": [["Cs", "1a", 0, 0, 0], ["Cs", "2d", "1/3", "2/3", 0.3333], ["Cd", "1b", 0, 0, 0.5], ["Mn", "2d", "1/3", "2/3", 0.8378], ["Cl", "3e", 0.5, 0, 0], ["Cl", "6i", 0.1709, 0.8291, 0.6726]]}}, "values": {"formation_energy_eV_per_atom": -1.917, "energy_above_hull_meV_per_atom": 3, "band_gap_eV": 3.38, "gap_is_direct": false, "least_direct_gap_eV": 3.42, "density_g_per_cm3": 3.85, "volume_Å3_per_atom": 27.03, "magnetic_order": "antiferromagnetic", "kind_of_order_is_decided_in_this_method": true, "net_moment_μB_per_formula_unit": 0.0, "dimensions_of_bonding": 3, "is_polar": false, "nearest_neighbours_Å": {"Mn–Cl": 2.53, "Cd–Cl": 2.62, "Cs–Cl": 3.62}, "neighbours": {"Cs1": "12 Cl (6 at 3.62 and 6 at 3.63 Å) [CsCl₁₂ cuboctahedron]", "Cs2": "12 Cl (9 at 3.63 and 3 at 3.64 Å) [CsCl₁₂ cuboctahedron]", "Cd": "6 Cl at 2.62 Å [CdCl₆ octahedron]", "Mn": "6 Cl (3 at 2.53 and 3 at 2.55 Å) [MnCl₆ octahedron]", "Cl1": "2 Mn at 2.55 Å (180° apart) and 4 Cs (2 at 3.63 and 2 at 3.64 Å)", "Cl2": "1 Mn at 2.53 Å, 1 Cd at 2.62 Å (Mn–Cl–Cd 180°) and 4 Cs (1 at 3.62 and 3 at 3.63 Å)"}, "lowest_mixture_of_other_formulas": [{"formula": "CsMnCl3", "space_group": "R-3m", "share_of_atoms": 0.667, "formation_energy_eV_per_atom": -1.982, "structure_is_from": "the Materials Project"}, {"formula": "CsCdCl3", "space_group": "P6_3/mmc", "share_of_atoms": 0.333, "formation_energy_eV_per_atom": -1.796, "structure_is_from": "the Materials Project"}], "energy_above_that_mixture_meV_per_atom": 3}, "notes_on_the_results": {"notes": ["Through its 6 Cl, Cd shares corners with 6 Mn. Through its 6 Cl, Mn shares corners with 3 Cd and 3 Mn (Mn–Cl–Mn 180°). That count leaves out Cs.", "Occupations of the d shells' natural orbitals, out of 1 for each spin, with U = 1.7 eV on Mn: Mn, majority 1.00 × 3, 0.99 × 2 and minority 0.09 × 2, 0.03 × 3.", "The band gap is indirect, from L to Γ. The least direct gap lies at Γ."]}, "run_times": {"relaxation_and_ground_state": ["The learned potential PET-OMat, first guess at the structure, which DFT may not use (15 atoms): 4 s on 4 vCPUs (AMD EPYC).", "r²SCAN+U+rVV10 single point, 7 runs (spin-polarised): from 11 s (15 atoms, 18 k-points, light settings) to 24 s (15 atoms, 36 k-points) on 4 vCPUs (Intel Xeon), summing to 1.9 min.", "r²SCAN+U+rVV10 single point, 6 runs (spin-polarised): from 7 s to 15 s (both of those: 15 atoms, 5×5×5 k-mesh) on 16 vCPUs, summing to 76 s.", "r²SCAN+U+rVV10 relaxation (15 atoms, 36 k-points, spin-polarised, 4 steps): 10 s on 16 vCPUs (Intel Xeon).", "r²SCAN+U+rVV10 single point with band energies, 2 runs (15 atoms, 5×5×5 k-mesh, spin-polarised): 14 s (bands at 11 k-points) and 24 s (bands at 25 k-points) on 16 vCPUs (Intel Xeon).", "Together these used 41 vCPU-minutes."]}}